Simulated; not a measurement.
{"formula": "La0.375Sc0.625VO4", "space_group": "I4_1/amd", "property": "random alloy", "of": {"alloy": "La1-xScxVO4", "x": 0.625}, "method": {"name": "r²SCAN on a special quasirandom cell of 96 atoms, at 0 K and without the entropy of mixing; the gap is HSE06's without spin–orbit coupling, self-consistent on one k-point, plus what a dense mesh adds in the end members, and with degenerate band edges averaged", "program": "The DFT code, and icet 4.0 for the arrangement", "known_error": "In our tests on 35 oxides of early transition metals to which it gave over 4 eV, HSE06's gap was always wider than the measured one, mostly an edge of absorption, by 1.0 eV on average; in 15 alloys, mostly of tetrahedral semiconductors, its bowing was 0.2 eV off on average."}, "notes": ["In our tests two codes' mixing energies differed by up to 1.3 meV per atom, which here would be 0.03 eV in the interaction parameter.", "The distances are means over each shared site's 8 nearest atoms.", "Our list of phases has no other structure of this formula, so none was compared."], "structure": {"origin_choice": 2, "cell": {"a": 7.041, "c": 6.298}, "sites": [[{"La": 0.375, "Sc": 0.625}, "4a", 0, 0.75, 0.125], ["V", "4b", 0, 0.25, 0.375], ["O", "16h", 0, 0.0632, 0.2031]], "relaxed_in": "r²SCAN", "starting_structure": "one between the relaxed LaVO4 and ScVO4, both begun in the structure of LaVO4, which is a calculated one from the Materials Project"}, "values": {"band_gap_eV": 4.25, "band_gap_with_spin_orbit_eV": 4.25, "gap_type": "direct", "valence_top_at": "Γ", "conduction_bottom_at": "Γ", "bowing_at_this_x_eV": 0.36, "end_members_gaps_in_this_structure_eV": {"LaVO4": 4.58, "ScVO4": 4.16}, "mixing_energy_meV_per_atom": 35.3, "interaction_parameter_eV_per_shared_site": 0.903, "formation_energy_eV_per_atom": -3.159, "density_g_per_cm3": 4.15, "volume_Å3_per_atom": 13.01, "volume_above_vegards_law_percent": 0.4, "mean_nearest_neighbour_distances_Å": {"La–O": 2.47, "Sc–O": 2.29}}, "ground_state": {"method": "r²SCAN", "program": "dft", "energy_above_hull_meV_per_atom": 35}, "notes_on_the_results": {"notes": ["The structure is the supercell's average, in LaVO4's symmetry, and the atoms lie up to 0.39 Å from its sites. A learned potential took the relaxation's first steps, and DFT finished it.", "The formation energy is relative to hcp Sc (ferromagnetic in r²SCAN, unlike the real metal; the moments lower it by about 40 meV per atom), double hcp La, bcc V and O₂ molecules.", "The LaVO₄ on the hull lies 10 meV per atom below a measured form, which is in space group P2_1/c (COD 2300278)."]}, "run_times": {"this_property": ["r²SCAN single point, 6 runs (12 atoms): from 4 s (6×6×6 k-mesh) to 8 s (4×4×4 k-mesh) on 4 vCPUs (AMD EPYC), summing to 38 s.", "r²SCAN relaxation, 2 runs (12 atoms, 6 steps): 5 s (45 k-points) and 10 s (4×4×4 k-mesh) on 4 vCPUs (AMD EPYC).", "r²SCAN relaxation (96 atoms, 2×2×2 k-mesh, 9 steps): 1.8 min on 16 vCPUs (AMD EPYC).", "r²SCAN single point with band energies, 6 runs (12 atoms): from 5 s (45 k-points, bands at 22 k-points) to 9 s (4×4×4 k-mesh, bands at 50 k-points) on 4 vCPUs (AMD EPYC), summing to 38 s.", "r²SCAN single point with band energies (96 atoms, 1 k-point, bands at 2 k-points): 19 s on 16 vCPUs (AMD EPYC).", "The learned potential PET-OMat, first guess at the structure, which DFT may not use (12 atoms): 11 s on 4 vCPUs (AMD EPYC).", "The learned potential PET-MAD, relaxations of the shaken end members, with the choice of their supercell (96 atoms): 47 s on 4 vCPUs (Intel Xeon).", "HSE06 single point with band energies, 4 runs (12 atoms, bands at 2 k-points): from 11 s (3×3×3 k-mesh) to 19 s (2×2×2 k-mesh) on 16 vCPUs (AMD EPYC), summing to 63 s.", "icet and the learned potential PET-MAD, search for a special quasirandom structure, and its relaxation to start DFT from (96 atoms): 97 s on 4 vCPUs (Intel Xeon).", "r²SCAN+SOC single point with band energies, 2 runs (12 atoms, 2×2×2 k-mesh, bands at 2 k-points): 7 to 12 s each on 4 vCPUs (AMD EPYC).", "HSE06 single point with unfolded bands (96 atoms, 1 k-point, bands at 2 k-points): 11 min on 16 vCPUs (AMD EPYC).", "Together these used 4.1 vCPU-hours.", "Its runs, timed or not, include those on its pure end members."]}}